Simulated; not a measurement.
{"formula": "Mg4TeSe3", "space_group": "R3m", "property": "self-trapping of a carrier as a small polaron", "of": {"carrier": "hole"}, "method": {"name": "r²SCAN+rVV10 supercell at one k-point, searched from several distortions in PBEsol, with the carrier's self-interaction avoided by taking its energy from an orbital of the distorted, neutral cell and its forces from a run with a twentieth of it, and corrected for the cell's size", "program": "VASP 6.6.1, with our DFT code for the permittivities, and pydefect 0.10.1 for the correction", "known_error": "In 34 cases in oxides and halides, of which only three were free holes, it agreed with measurement on whether a carrier traps itself."}, "notes": ["A starting distortion around a single atom was calculated for Te and Se, and for no other element.", "Only a few of the crystal's bonds and sites were distorted, so a trap elsewhere isn't ruled out.", "The values leave out spin–orbit coupling.", "The remaining notes are on the crystal's structure and ground state.", "The gap in r²SCAN+rVV10 is typically 20 to 30% too narrow, by our tests.", "With spin–orbit coupling a gap in r²SCAN+rVV10 is usually too narrow, so it needn't be nearer the real one than the gap without."], "structure": {"cell": {"a": 4.278, "c": 42.023}, "sites": [["Mg", "3a", 0, 0, 0], ["Mg", "3a", 0, 0, 0.2403], ["Mg", "3a", 0, 0, 0.4936], ["Mg", "3a", 0, 0, 0.7467], ["Te", "3a", 0, 0, 0.3065], ["Se", "3a", 0, 0, 0.0611], ["Se", "3a", 0, 0, 0.5547], ["Se", "3a", 0, 0, 0.8078]], "relaxed_in": "r²SCAN+rVV10", "starting_structure": "a calculated one, made by putting other elements into a structure from the Materials Project or the Crystallography Open Database and relaxing it with the learned potential PET-OMat"}, "values": {"trapping_energy_eV": 0.0}, "ground_state": {"method": "r²SCAN+rVV10", "program": "our DFT code", "energy_above_hull_meV_per_atom": 37, "magnetic_order": "none"}, "notes_on_the_results": {"notes": ["The supercell has 56 atoms, and its images lie 11.3 Å apart. In that cell, at one mean-value k-point, away from Γ, VASP relaxed six starting distortions with PBEsol, and then with r²SCAN+rVV10 the lowest that stayed localised and the likeliest that didn't. In r²SCAN+rVV10, at that k-point, the undistorted cell's highest filled orbital is 92% on Te and 6% on Mg, counting only what lies within spheres about the atoms.", "No self-trapped hole was found. Held on a pair of Te that were 4.28 Å apart, it costs 0.22 eV more than a free hole at the valence-band top, and is on the verge of spreading out. So the trapping energy is given as 0. A large polaron, wider than the cell, isn't ruled out."]}, "run_times": {"this_property": ["Our DFT code, r²SCAN single point, 2 runs (8 atoms): 5 s (49 k-points) and 6 s (196 k-points) on 4 vCPUs (AMD EPYC 9R45).", "Our DFT code, r²SCAN single point with band energies, 2 runs (8 atoms, 49 k-points): 6 s (bands at 8 k-points) and 15 s (bands at 41 k-points) on 4 vCPUs.", "Our DFT code, r²SCAN DFPT Γ-point phonons, permittivity and Born charges with their ground state (8 atoms, 100 k-points, further k-points of its own for the field's response): 5 s on one H100 GPU.", "pydefect, finite-size charge corrections, 4 runs: 2 to 3 s each on 4 vCPUs, summing to 9 s."]}}